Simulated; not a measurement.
{"formula": "Rb6I2BrCl3", "space_group": "C2/m", "property": "band gap", "method": {"name": "HSE06, without phonons or spin–orbit coupling, but for the values that name the coupling", "program": "dft"}, "notes": ["The change that spin–orbit coupling makes to the gap is from HSE06 made self-consistent with it."], "structure": {"cell": {"a": 21.12, "b": 4.835, "c": 9.699, "beta": 103.49}, "sites": [["Rb", "4i", 0.1592, 0, 0.6016], ["Rb", "4i", 0.1688, 0, 0.0646], ["Rb", "4i", 0.4934, 0, 0.253], ["I", "4i", 0.3333, 0, 0.6663], ["Br", "2a", 0, 0, 0], ["Cl", "2c", 0, 0, 0.5], ["Cl", "4i", 0.3325, 0, 0.1641]], "relaxed_in": "r²SCAN+rVV10", "starting_structure": "a calculated one from the Alexandria database"}, "values": {"band_gap_eV": 4.93, "gap_type": "direct", "valence_top_at": "Γ", "conduction_bottom_at": "Γ", "least_direct_gap_eV": 4.93, "band_gap_with_spin_orbit_eV": 4.67, "least_direct_gap_with_spin_orbit_eV": 4.67}, "ground_state": {"method": "r²SCAN+rVV10", "program": "dft", "energy_above_hull_meV_per_atom": 17, "band_gap_eV": 4.35, "band_gap_with_spin_orbit_eV": 4.11, "magnetic_order": "none"}, "notes_on_the_results": {"on_the_method": {"known_error": "In our tests on ten ionic halides to which it gave 4 to 6 eV, HSE06 was 1.1 to 2.6 eV narrower than the measured band gap."}}, "run_times": {"this_property": ["HSE06 single point with band energies (12 atoms, 15 k-points, bands at 5 k-points): 28 s on 16 vCPUs (Intel Xeon).", "HSE06 single point (12 atoms, 10 k-points): 10 s on 16 vCPUs (AMD EPYC).", "HSE06+SOC single point (12 atoms, 10 k-points): 31 s on 16 vCPUs (AMD EPYC).", "Together these used 18 vCPU-minutes."]}}